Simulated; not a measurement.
{"formula": "BaMnAlF7", "space_group": "C2/c", "property": "phonon spectrum", "method": {"name": "harmonic phonons by finite displacements in r²SCAN+U", "program": "The DFT code for the forces and phonopy 4.13 for the interpolation, with our own scripts for the force constants and sums", "known_error": "In our tests of r²SCAN on magnetic insulators, mostly with a U, the highest optical frequency at Γ, without any longitudinal shift, was typically 1% from the measured one and at worst 35% (17 crystals), and the entropy, which lacks the spins' part, up to 22% too low (4)."}, "notes": ["The force constants are from frozen waves at 6 distinct wavevectors, on a superlattice that is at least 10 Å across.", "The LO–TO splitting is from Born charges and ε∞ found by perturbation theory with PBEsol+U, on the crystal as relaxed in PBEsol+U, with a U of 3.9 eV on Mn, so the longitudinal modes and the highest frequency are less sure than the rest.", "The optical frequencies at Γ are without the shift of the longitudinal modes.", "The sums over the modes are given whether or not the crystal survives to each temperature, and leave out anharmonicity, thermal expansion and the spins' part.", "The forces are those of its calculated ferrimagnetic order at 0 K.", "An instability between the calculated wavevectors could be missed, as could a weak one to a uniform strain.", "The Debye temperature is that of a Debye spectrum with the same mean frequency, and can lie far from the usual one, which rests on the sound waves.", "The dispersion's lines are in the reciprocal axes of the conventional cell, and run from Γ up to the wave that doubles the primitive cell. A point with * is interpolated, which is least sure for the lowest branches, and can make a real mode imaginary. At ζ = 0 the longitudinal modes have their shift for that direction. Only the lowest and the highest modes are listed, and … stands for the rest.", "Wavevectors q are in the reciprocal axes of the conventional cell.", "The remaining notes are on the crystal's structure and ground state.", "In our tests on five chlorides and bromides, the gap in r²SCAN with a U was up to 1.5 eV too narrow. We have tested no fluoride, whose gap may be several eV too narrow.", "r²SCAN+U can choose the wrong magnetic order, or give one to a crystal that really has none."], "values": {"has_imaginary_modes": false, "highest_frequency_cm-1": 685, "optical_frequencies_at_gamma_cm-1": [39, 46, 58, 58, 65, 66, 67, 72, 77, 77, 83, 85, 87, 98, 99, 99, 104, 107, 110, 117, 119, 121, 123, 124, 125, 135, 135, 136, 142, 142, 151, 156, 159, 162, 164, 164, 171, 171, 179, 181, 182, 185, 185, 193, 201, 202, 207, 221, 226, 227, 232, 235, 238, 241, 243, 244, 247, 247, 251, 265, 268, 299, 305, 309, 311, 316, 322, 329, 332, 336, 337, 340, 342, 343, 352, 357, 364, 367, 369, 376, 378, 381, 381, 384, 387, 390, 400, 401, 403, 405, 408, 408, 414, 418, 422, 432, 433, 436, 437, 445, 456, 545, 545, 546, 546, 572, 573, 573, 575, 581, 613, 614, 621, 621, 642, 648, 653], "highest_longitudinal_frequency_at_gamma_cm-1": 685, "frequencies_at_zone_boundary_cm-1": {"q = (0, 0, 1/2)": [28, 28, 28, 28, 57, 57, 62, 62, 68, 68, 74, 74, 80, 80, 84, 84, 93, 93, 99, 99, 108, 108, 123, 123, 126, 126, 127, 127, 134, 134, 142, 142, 145, 145, 155, 155, 167, 167, 172, 172, 173, 173, 183, 183, 190, 190, 200, 200, 209, 209, 221, 221, 230, 230, 237, 237, 244, 244, 247, 247, 251, 251, 266, 266, 302, 302, 310, 310, 320, 320, 330, 330, 336, 336, 340, 340, 350, 350, 358, 358, 371, 371, 379, 379, 381, 381, 384, 384, 395, 395, 404, 404, 407, 407, 418, 418, 423, 423, 431, 431, 445, 445, 453, 453, 545, 545, 546, 546, 572, 572, 574, 574, 613, 613, 619, 619, 643, 643, 660, 660], "q = (1, 0, 0)": [43, 52, 53, 57, 58, 61, 62, 63, 72, 75, 78, 79, 81, 84, 86, 89, 90, 92, 95, 112, 112, 113, 119, 119, 120, 122, 124, 125, 146, 146, 148, 150, 152, 153, 157, 158, 161, 163, 168, 168, 175, 176, 176, 181, 187, 188, 189, 191, 201, 206, 223, 223, 231, 232, 235, 237, 238, 240, 240, 248, 253, 260, 279, 281, 297, 305, 312, 312, 315, 325, 330, 336, 338, 338, 344, 344, 347, 348, 351, 355, 371, 375, 376, 376, 379, 380, 388, 388, 389, 395, 397, 403, 404, 405, 406, 417, 418, 422, 423, 432, 440, 444, 445, 462, 543, 544, 548, 548, 569, 574, 575, 576, 584, 593, 607, 610, 660, 668, 670, 680], "q = (1, 0, 1/2)": [50, 50, 53, 53, 57, 57, 68, 68, 71, 71, 77, 77, 84, 84, 88, 88, 92, 92, 103, 103, 115, 115, 119, 119, 122, 122, 124, 124, 136, 136, 146, 146, 154, 154, 161, 161, 164, 164, 167, 167, 176, 176, 179, 179, 188, 188, 191, 191, 205, 205, 223, 223, 232, 232, 236, 236, 239, 239, 248, 248, 254, 254, 279, 279, 298, 298, 313, 313, 321, 321, 333, 333, 339, 339, 342, 342, 348, 348, 352, 352, 372, 372, 377, 377, 383, 383, 386, 386, 391, 391, 395, 395, 405, 405, 415, 415, 422, 422, 426, 426, 442, 442, 455, 455, 544, 544, 548, 548, 571, 571, 578, 578, 586, 586, 610, 610, 664, 664, 676, 676], "q = (1/2, 1/2, 1/2)": [51, 55, 62, 65, 65, 66, 70, 75, 78, 82, 83, 83, 89, 89, 93, 97, 101, 104, 107, 107, 114, 116, 124, 126, 128, 130, 131, 134, 135, 144, 144, 151, 156, 157, 159, 162, 165, 172, 172, 174, 175, 179, 181, 182, 190, 190, 198, 200, 204, 212, 218, 221, 224, 228, 231, 234, 241, 243, 245, 250, 267, 269, 269, 274, 293, 294, 306, 312, 317, 320, 323, 323, 330, 340, 340, 342, 348, 350, 351, 357, 369, 372, 375, 376, 384, 385, 391, 392, 393, 397, 402, 403, 407, 408, 414, 414, 420, 424, 424, 425, 445, 452, 462, 469, 545, 548, 552, 554, 572, 574, 581, 581, 599, 599, 605, 620, 628, 630, 643, 659], "q = (1/2, 1/2, 0)": [52, 57, 59, 60, 66, 68, 73, 75, 75, 80, 82, 87, 89, 89, 95, 99, 101, 104, 104, 107, 111, 114, 119, 128, 129, 131, 132, 134, 140, 143, 147, 149, 153, 154, 161, 165, 166, 169, 169, 174, 176, 179, 179, 186, 186, 192, 197, 201, 202, 212, 219, 220, 225, 227, 231, 234, 240, 243, 244, 251, 267, 268, 269, 275, 292, 297, 307, 307, 314, 317, 323, 328, 328, 339, 340, 346, 347, 350, 352, 357, 370, 374, 376, 378, 379, 386, 387, 389, 393, 396, 403, 403, 405, 410, 416, 417, 422, 424, 425, 425, 442, 453, 459, 469, 545, 549, 551, 554, 570, 577, 578, 582, 595, 603, 605, 623, 626, 629, 641, 661]}, "dispersion_cm-1": {"(ζ, 0, 0)": {"ζ = 0": [0, 0, 0, 39, 46, 58, 58, 65, 66, 67, 72, 77, 79, 83, 85, 87, 98, 99, "…", 621, 642, 648, 653, 684], "ζ = 1/2*": [30, 30, 45, 51, 54, 60, 63, 64, 66, 74, 74, 77, 78, 83, 87, "…", 618, 648, 655, 673, 680], "ζ = 1": [43, 52, 53, 57, 58, 61, 62, 63, 72, 75, 78, 79, 81, 84, 86, "…", 610, 660, 668, 670, 680]}, "(0, ζ, 0)": {"ζ = 0": [0, 0, 0, 39, 48, 58, 58, 65, 66, 67, 73, 77, 77, 83, 86, 87, 99, 99, "…", 621, 621, 639, 642, 648, 662], "ζ = 1/2*": [46, 59, 59, 65, 66, 71, 72, 72, 75, 81, 85, 88, 89, 92, 98, "…", 621, 624, 635, 638, 658], "ζ = 1": [43, 52, 53, 57, 58, 61, 62, 63, 72, 75, 78, 79, 81, 84, 86, "…", 610, 660, 668, 670, 680]}, "(0, 0, ζ)": {"ζ = 0": [0, 0, 0, 46, 47, 58, 58, 65, 66, 72, 73, 77, 78, 83, 85, 87, 98, 99, "…", 621, 642, 648, 653, 659], "ζ = 1/4*": [14, 14, 31, 40, 40, 60, 62, 64, 66, 71, 74, 75, 79, 82, 84, "…", 621, 642, 645, 657, 660], "ζ = 1/2": [28, 28, 28, 28, 57, 57, 62, 62, 68, 68, 74, 74, 80, 80, 84, 84, 93, 93, 99, 99, 108, 108, 123, 123, 126, 126, 127, 127, 134, 134, "…", 574, 574, 613, 613, 619, 619, 643, 643, 660, 660]}}, "density_of_states": {"bin_width_cm-1": 40, "percent_of_modes": [0, 8, 11, 10, 11, 7, 6, 4, 9, 9, 8, 3, 0, 3, 5, 3, 2, 0]}, "mean_frequency_cm-1": 286, "mean_frequency_by_element_cm-1": {"Ba": 95, "Mn": 189, "Al": 465, "F": 301}, "debye_temperature_of_the_mean_frequency_K": 548, "widest_gap_cm-1": 74, "branch_groups": [{"branches": 64, "range_cm-1": [0, 281], "kinetic_energy_percent": {"F": 62, "Ba": 19, "Mn": 16}}, {"branches": 40, "range_cm-1": [292, 469], "kinetic_energy_percent": {"F": 89}}, {"branches": 4, "range_cm-1": [543, 554], "kinetic_energy_percent": {"F": 87, "Al": 12}}, {"branches": 12, "range_cm-1": [569, 685], "kinetic_energy_percent": {"Al": 53, "F": 46}}], "zero_point_energy_meV_per_atom": 53.1, "vibrational_free_energy_meV_per_atom": {"50 K": 53, "100 K": 50, "200 K": 38, "298 K": 17, "600 K": -87, "1000 K": -281}, "vibrational_entropy_J_per_K_mol_atoms": {"50 K": 2.3, "100 K": 7.2, "200 K": 16.8, "298 K": 24.5, "600 K": 40.2, "1000 K": 52.6}, "isochoric_heat_capacity_J_per_K_mol_atoms": {"50 K": 4.5, "100 K": 10.2, "200 K": 17.5, "298 K": 20.7, "600 K": 23.7, "1000 K": 24.5}, "isochoric_specific_heat_at_298_K_J_per_g_K": 0.589, "mean_on_site_force_constant_N_per_m": {"Ba": 94, "Mn": 151, "Al": 401, "F": 126}, "rms_displacement_along_one_axis_at_298_K_Å": {"Ba": 0.098, "Mn": 0.1, "Al": 0.084, "F": 0.119}, "rms_displacement_along_one_axis_at_0_K_Å": {"Ba": 0.039, "Mn": 0.047, "Al": 0.046, "F": 0.065}, "rms_displacement_by_axis_at_298_K_Å": {"Ba": {"a": 0.097, "b": 0.097, "c": 0.101}, "Mn": {"a": 0.112, "b": 0.096, "c": 0.09}, "Al": {"a": 0.088, "b": 0.082, "c": 0.083}, "F": {"a": 0.124, "b": 0.116, "c": 0.118}}}, "structure": {"cell": {"a": 13.701, "b": 5.21, "c": 14.49, "beta": 91.62}, "sites": [["Ba", "8f", 0.19, 0.462, 0.1211], ["Mn", "4a", 0, 0, 0], ["Mn", "4e", 0, 0.9524, 0.25], ["Al", "8f", 0.1193, 0.4926, 0.8751], ["F", "8f", 0.0023, 0.3987, 0.6571], ["F", "8f", 0.063, 0.0724, 0.1293], ["F", "8f", 0.0814, 0.3333, 0.4756], ["F", "8f", 0.1187, 0.2302, 0.302], ["F", "8f", 0.1274, 0.2058, 0.9507], ["F", "8f", 0.1619, 0.2906, 0.7814], ["F", "8f", 0.2435, 0.4475, 0.4116]], "relaxed_in": "r²SCAN+U (U = 1.7 eV on Mn)", "starting_structure": "a calculated one from the Materials Project"}, "ground_state": {"method": "r²SCAN+U", "program": "dft", "energy_above_hull_meV_per_atom": 0, "magnetic_order": "ferrimagnetic"}, "notes_on_the_results": {"notes": ["The zone's boundary is listed only where a wave doubles the cell. The softest mode there has 40% of its kinetic energy on F, 37% on Ba and 16% on Mn.", "The remaining notes are on the crystal's structure and ground state.", "Its opposed Mn moments are equal, as in an antiferromagnet, and it counts as ferrimagnetic only because no symmetry relates their sites."]}, "run_times": {"this_property": ["r²SCAN+U single point, 280 runs (spin-polarised): from 19 s (40 atoms, 40 k-points) to 4.0 min (80 atoms, 20 k-points) on 16 vCPUs, summing to 6.0 h.", "PBEsol+U single point (40 atoms, 24 k-points, spin-polarised): 27 s on 4 vCPUs (Intel Xeon 6975P-C).", "PBEsol+U single point (40 atoms, 80 k-points, spin-polarised): 4 s on one H100 GPU.", "PBEsol+U relaxation (40 atoms, 24 k-points, spin-polarised, 5 steps): 41 s on 4 vCPUs (AMD EPYC 9R45).", "PBEsol+U single point with band energies (40 atoms, 80 k-points, bands at 54 k-points, spin-polarised): 5 s on one H100 GPU.", "PBEsol+U single point with band energies (40 atoms, 80 k-points, bands at 27 k-points, spin-polarised): 2.8 min on 4 vCPUs (Intel Xeon Platinum 8488C).", "PBEsol+U DFPT permittivity and Born charges with their ground state (40 atoms, 24 k-points, further k-points of its own for the field's response, spin-polarised): 1.8 min on 16 vCPUs (AMD EPYC).", "phonopy, phonon spectrum and thermal properties from given force constants (40 atoms): 60 s on 4 vCPUs (Intel Xeon).", "phonopy, phonon density of states from given force constants (40 atoms): 20 s on 4 vCPUs (Intel Xeon).", "phonopy, phonon dispersion from given force constants (40 atoms): 3 s on 4 vCPUs (Intel Xeon).", "Together these used 97 vCPU-hours and 8 s of an H100."]}}